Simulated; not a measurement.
{"guest": "H", "face": "W(110)", "about": "H on the face and between the atoms under it. That bears on whether it gathers at the face of a growing film of W, or is buried in it.", "coverage": "9 H atoms in the cell, or 15.8 on each nm². One goes under the face while the others stay on their sites.", "method": "Plane-wave PAW DFT in VASP 6.6.1, with its usual datasets at 450 eV. rev-vdW-DF2 made the structures, from the proposals of the learned potential PET-MAD. RPBE, BEEF-vdW and r²SCAN+rVV10 are single points on those, with all lengths scaled to each one's own lattice. The face is an ideal one, in a small cell with no other defect, and energies are electronic unless they say otherwise. The slab is W48, 11.1 Å thick with its lowest 16 atoms held, in a cell of 0.57 nm² by 24.7 Å. Its k-mesh is 3×3 for structures and 5×5 for energies, which are extrapolated from a Gaussian smearing of 0.2 eV, and have a dipole correction. The slab's runs have no spin, and each state was tested for a magnet from one start in rev-vdW-DF2. Against rev-vdW-DF2's, lengths are +0.8% in RPBE, +0.5% in BEEF-vdW, -0.1% in r²SCAN+rVV10. A depth is measured from the surface that a ball of radius 4 Å traces as it rolls over the film's nuclei. An atom is on the face where that is negative, shallow down to 2.15 Å, and deep from there to 4.3 Å.", "search": "PET-MAD relaxed 64 layers on the lone atom's sites, and DFT 3 of them. The layer is the lowest whose atoms all stay apart and on the face. The atom that goes under is PET-MAD's most weakly bound, among those whose removal moves no other by over 0.9 Å, if there are any. PET-MAD relaxed 480 starts of that atom, on the face and under it, and found 113 minima that leave the other atoms on their sites. DFT relaxed the lowest few of each zone, and also started in up to three shallow holes where PET-MAD has no minimum. A zone's state is the lowest that ended there. Any structure in which whole planes of the film had slid was set aside, even if lower, since these values are for the unfaulted film. PET-MAD then tried 96 bands between near minima, and 48 pushes of the atom. A top is the highest saddle that DFT converged on the lowest route that was found between two states, and was followed down on both sides. A route may begin at any site on the face whose depth is less than −0.8 Å, since moves along the face are taken to be easier. A lower state or route may exist, and a hop this near the face needn't have the bulk's barrier.", "known_errors": ["Our check against measurements, mostly quoted ones, had only lone atoms in pure metals, with no halogen and only two on a lattice site. It added the interstitials' zero-point energies. For the deepest H's energy against the enthalpy of solution in the bulk, in 14 cases (H), rev-vdW-DF2 was off by a mean 0.11 eV (24% of their mean size), and by 21% in the changes between them, which met our mark. The first figure is 42% in RPBE, 52% in BEEF-vdW and 23% in r²SCAN+rVV10. For the face's state against the deepest, beside the enthalpy of segregation, in 15 cases (C, S, Si and H), rev-vdW-DF2 was off by a mean 0.29 eV (23% of their mean size), and by 56% in the changes between them, which missed our mark. The first figure is 25% in RPBE, 25% in BEEF-vdW and 30% in r²SCAN+rVV10. Those on a lattice site were off by 0.70 eV (50%) and 0.75 eV (79%), against measurements that we had marked beforehand as weak.", "For the barriers against measured ones, most of which are of diffusion in the bulk and were set beside the inner hop's, in 15 cases (C, H, N and O), rev-vdW-DF2 was off by a mean 0.24 eV (18% of their mean size), and by 34% in the changes between them, which missed our mark. The first figure is 17% in RPBE, 19% in BEEF-vdW and 19% in r²SCAN+rVV10.", "In random samples, the differences between a case's states and tops moved by a mean 0.01 eV (1% of their mean size) and at most 0.10 eV, in 174 cases, with two more k-points each way in rev-vdW-DF2. Lone atoms' formation energies then moved by a mean 0.01 eV (1% of their mean size) and at most 0.14 eV, in 171 cases. The Bader charges' grid wasn't tested.", "Our DFT code, a second code with its own datasets, differed on the energies between states and tops by a mean 0.02 eV (1% of their mean size) and at most 0.14 eV, in 122 cases, and in r²SCAN+rVV10 by a mean 0.02 eV (1% of their mean size) and at most 0.15 eV, in 122 cases. It didn't repeat the formation energies.", "On lattice sites, a larger slab moved those differences in rev-vdW-DF2 by a mean 0.11 eV (13% of their mean size) and at most 0.53 eV, in 18 cases, and the formation energies by a mean 0.09 eV (5% of their mean size) and at most 0.59 eV, in 20 cases.", "Between the atoms, a larger slab moved those differences in rev-vdW-DF2 by a mean 0.08 eV (4% of their mean size) and at most 0.37 eV, in 9 cases, and the formation energies by a mean 0.05 eV (4% of their mean size) and at most 0.20 eV, in 9 cases.", "With three times the starts, on the same potential, 1 of 119 states and 1 of 15 tops were new or over 0.05 eV lower."], "states": {"on the face": {"mean_formation_energy_eV": {"from": "½ H2, in the gas", "rev-vdW-DF2": -0.64, "RPBE": -0.52, "BEEF-vdW": -0.51, "r²SCAN+rVV10": -0.73, "range": "0.22 eV, 37% of their mean size", "signs": "agree"}, "in_rev-vdW-DF2": {"depth_Å": -1.36, "height_over_the_clean_face's_outermost_atoms_Å": 1.02, "nearest_neighbours_Å": {"W": [1.89, 2.0, 2.01], "H": [2.0, 2.33]}, "nearest_other_guest_Å": 2.0, "bader_charge_e": -0.39, "largest_move_of_a_film_atom_Å": 0.12, "strain_energy_of_the_film_without_its_guests_on_the_structures_mesh_eV": 0.31, "wavenumbers_cm-1": "816 907 1403", "it_and_its_neighbours_Å": "H 0.00 0.00 1.02; W 0.85 1.27 -0.08; H -1.68 -1.03 1.40; W -1.73 0.35 0.08; W 0.88 -1.50 0.01; H 2.09 -0.97 1.38; H 3.61 0.79 1.39; H -3.50 -2.07 1.13; H 1.74 2.55 1.06; H -1.70 1.69 1.42; H -0.87 -3.84 1.14; H -0.56 3.78 1.39"}}, "shallow": {"in_rev-vdW-DF2": {"depth_Å": 0.05, "height_over_the_clean_face's_outermost_atoms_Å": -0.33, "nearest_neighbours_Å": {"W": [1.85, 1.86, 1.89, 1.9], "H": [2.11]}, "nearest_other_guest_Å": 2.11, "bader_charge_e": -0.49, "largest_move_of_a_film_atom_Å": 0.27, "strain_energy_of_the_film_without_its_guests_on_the_structures_mesh_eV": 0.63, "wavenumbers_cm-1": "1079 1186 1557"}}, "deep": "No minimum was found that leaves the other atoms on their sites. DFT's starts there ended 7 with a further guest on another site. The lowest structure at that depth, with a further guest on another site, lies +0.90 eV from the state on the face, in rev-vdW-DF2 on the structures' mesh."}, "barriers": {"rates": "By transition-state theory for one atom, at kT/h over the highest in free energy of the top and the two states, with no tunnelling or count of equivalent paths. Only that atom vibrates, harmonically and as in rev-vdW-DF2, with modes under 50 cm⁻¹ raised to that. At a top it has the two modes across its own motion.", "°C": [200, 300, 400], "from the face to the shallow state": {"route": "PET-MAD's route has 6 saddles, of which DFT tried the highest 3. DFT tried the tops of 2 routes.", "inward": {"rev-vdW-DF2_zero_point_change_to_the_top_eV": -0.01, "rev-vdW-DF2_prefactor_at_300_°C_per_s": "9.7e+12"}, "outward": {"no_single_barrier_or_rate": "On PET-MAD the route passes a minimum 1.3 eV under this state, at a depth of -1.5 Å, from which it has to climb 0.6 eV. If it is that deep, it would hold the atom, and the top's height wouldn't give the time that this way takes.", "top_over_this_state_eV": {"rev-vdW-DF2": 0.08, "RPBE": 0.08, "BEEF-vdW": 0.1, "r²SCAN+rVV10": 0.08, "range": "0.02 eV, of values near zero"}}, "top_in_rev-vdW-DF2": {"depth_Å": -0.06, "height_over_the_clean_face's_outermost_atoms_Å": -0.26, "nearest_neighbours_Å": {"W": [1.83, 1.85, 1.87, 1.97], "H": [2.17]}, "nearest_other_guest_Å": 2.17, "bader_charge_e": -0.49, "largest_move_of_a_film_atom_Å": 0.27, "strain_energy_of_the_film_without_its_guests_on_the_structures_mesh_eV": 0.54, "wavenumbers_cm-1": "1194 1699"}, "minima_on_its_two_sides_in_rev-vdW-DF2": {"outer": {"is": "with a further guest on another site", "depth_Å": -1.55, "eV_against_the_top_on_the_structures_mesh": -1.27}, "inner": {"is": "shallow", "depth_Å": 0.05, "eV_against_the_top_on_the_structures_mesh": -0.05}}}}, "doubts": ["Some of these results are doubtful; see the notes after them."], "notes_on_the_results": {"doubts": ["The shallow state isn't the lowest that was found. A structure with a further guest on another site lies 0.47 eV lower, in rev-vdW-DF2 on the structures' mesh, and such structures weren't sought for themselves.", "The top before the shallow state is mainly a motion of other atoms than the one that goes in, so its prefactors are rough."]}, "run_times": ["rev-vdW-DF2 single points on a crystal at several volumes in VASP (1 atoms): 403 s on 16 vCPUs (AMD EPYC).", "RPBE single points on a crystal at several volumes in VASP (1 atoms): 21 s on 16 vCPUs (AMD EPYC).", "BEEF-vdW single points on a crystal at several volumes in VASP (1 atoms): 228 s on 16 vCPUs (Intel Xeon).", "r²SCAN+rVV10 single points on a crystal at several volumes in VASP (1 atoms): 94 s on 16 vCPUs (AMD EPYC).", "a search with the learned potential PET-MAD, 8 runs (48 to 57 atoms): 26 to 4,642 s each on 16 vCPUs (AMD EPYC, Intel Xeon).", "rev-vdW-DF2 relaxation of a slab in VASP, with the learned potential PET-MAD choosing the steps, 28 runs (48 to 57 atoms): 717 to 3,660 s each on 16 vCPUs (AMD EPYC, Intel Xeon).", "rev-vdW-DF2 single point on a slab in VASP, with Bader's charges by critic2, 6 runs (48 to 57 atoms): 610 to 1,204 s each on 16 vCPUs (AMD EPYC, Intel Xeon).", "RPBE, BEEF-vdW and r²SCAN+rVV10 single points on a slab in VASP, 4 runs (48 to 57 atoms): 2,260 to 5,364 s each on 16 vCPUs (AMD EPYC).", "rev-vdW-DF2 test for spin in VASP (48 atoms): 1,117 s on 16 vCPUs (AMD EPYC).", "rev-vdW-DF2 test for spin, force constants of a guest, and single point without it in VASP, 3 runs (57 atoms): 1,968 to 3,257 s each on 16 vCPUs (AMD EPYC, Intel Xeon).", "rev-vdW-DF2 search for a saddle in VASP, with the learned potential PET-MAD choosing the steps, 4 runs (57 atoms): 1,362 to 2,709 s each on 16 vCPUs (AMD EPYC, Intel Xeon).", "rev-vdW-DF2 band between two minima in VASP, with the learned potential PET-MAD choosing the steps (57 atoms): 1,575 s on 32 vCPUs (AMD EPYC).", "rev-vdW-DF2 relaxations from a saddle's two sides in VASP, with the learned potential PET-MAD choosing the steps (57 atoms): 4,207 s on 16 vCPUs (AMD EPYC).", "rev-vdW-DF2 relaxation of a molecule, and its single points in four functionals, in VASP (2 atoms): 132 s on 16 vCPUs (AMD EPYC)."]}